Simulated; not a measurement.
{"formula": "ZnFe2(AsO4)2(OH)2", "space_group": "P2_1/c", "property": "band gap", "method": {"name": "HSE06, without phonons or spin–orbit coupling", "program": "dft", "known_error": "In our tests on 44 magnetic insulators of 3d metals, HSE06 missed the measured gap, mostly an edge of absorption, by 0.7 eV on average, and was usually too wide."}, "notes": ["Whether the gap is direct is judged in the zone of the magnetic cell, which is twice as large as the crystal's primitive cell and folds its bands.", "Excitations within a partly filled d shell can absorb light far below this gap.", "The remaining notes are on the crystal's structure and ground state.", "r²SCAN+U can choose the wrong magnetic order, or give one to a crystal that really has none."], "values": {"band_gap_eV": 4.15, "gap_type": "direct", "least_direct_gap_eV": 4.15, "sizes_of_the_largest_moments_within_atomic_spheres_μB": {"Fe": 4.01, "O": 0.11}}, "structure": {"cell": {"a": 6.67, "b": 7.648, "c": 9.798, "beta": 131.22}, "sites": [["Zn", "2a", 0, 0, 0], ["Fe", "4e", 0.4664, 0.1351, 0.738], ["H", "4e", 0.3834, 0.1227, 0.0417], ["As", "4e", 0.1064, 0.6244, 0.8652], ["O", "4e", 0.2062, 0.6158, 0.7453], ["O", "4e", 0.2123, 0.0561, 0.4925], ["O", "4e", 0.2293, 0.1346, 0.7893], ["O", "4e", 0.2236, 0.6911, 0.4917], ["O", "4e", 0.3868, 0.1167, 0.1431]], "relaxed_in": "r²SCAN+U (U = 2.5 eV on Fe)", "starting_structure": "a measured one from the Crystallography Open Database"}, "ground_state": {"method": "r²SCAN+U", "program": "dft", "energy_above_hull_meV_per_atom": 0, "band_gap_eV": 2.96, "magnetic_order": "antiferromagnetic"}, "run_times": {"this_property": ["HSE06 single point with band energies (68 atoms, 8 k-points, bands at 4 k-points, spin-polarised): 1.7 min on 32 vCPUs (AMD EPYC)."]}}